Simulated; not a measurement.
{"formula": "Ca2B2O5", "space_group": "P2_1/c", "property": "Bader charges", "method": {"name": "r²SCAN, with Bader's analysis of the density", "program": "our DFT code", "known_error": "In our tests on over 100 crystals, our DFT code's and VASP's mean charges of an element differed by 0.01 e in the median, and by about 0.3 e at most, in perchlorates, where our DFT code's match a calculation with all the electrons."}, "notes": ["Sites are numbered by element in the order of the structure's list, and are given only where an element's atoms differ by 0.05 e or more.", "A Bader charge is not an oxidation state: in a salt it's usually smaller, and in an alloy it also counts how the atoms share the space.", "Our own script averages the atoms' charges, and gives any maximum of the density on a bond between two like atoms of a non-metal or metalloid to those atoms.", "The remaining notes are on the crystal's structure and ground state.", "The gap in r²SCAN is typically 20 to 30% too narrow, by our tests."], "caution": "The crystal's structure or ground state is in some doubt; see the notes after the results.", "structure": {"cell": {"a": 7.188, "b": 5.171, "c": 11.499, "beta": 93.23}, "sites": [["Ca", "4e", 0.119, 0.0621, 0.3673], ["Ca", "4e", 0.3756, 0.6, 0.1656], ["B", "4e", 0.1626, 0.0608, 0.0886], ["B", "4e", 0.3449, 0.5762, 0.4042], ["O", "4e", 0.0914, 0.5824, 0.6747], ["O", "4e", 0.1439, 0.1805, 0.5712], ["O", "4e", 0.2702, 0.5954, 0.5147], ["O", "4e", 0.3546, 0.1473, 0.8441], ["O", "4e", 0.3932, 0.695, 0.857]], "relaxed_in": "r²SCAN", "starting_structure": "a measured one from the Crystallography Open Database"}, "values": {"mean_charges_e": {"Ca": 1.63, "B": 2.41, "O": -1.62}, "charges_of_unlike_sites_e": {"O1": -1.61, "O2": -1.62, "O3": -1.66, "O4": -1.6, "O5": -1.6}, "mean_basin_volumes_Å3": {"Ca": 12.0, "B": 1.6, "O": 15.9}}, "ground_state": {"method": "r²SCAN", "program": "our DFT code", "energy_above_hull_meV_per_atom": 5, "magnetic_order": "none"}, "notes_on_the_results": {"notes": ["The remaining notes are on the crystal's structure and ground state.", "The crystal lies 5 meV per atom above another structure of this formula, a measured one (COD 9017592) in space group P2_1/c too but with its atoms arranged differently."]}, "run_times": {"this_property": ["Our DFT code, r²SCAN single point with Bader charges (36 atoms, 96 k-points): 27 s on 16 vCPUs (AMD EPYC)."]}}